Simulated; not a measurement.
{"formula": "GaBrCl", "space_group": "C2/m", "property": "refractive index and optical absorption", "method": {"name": "r²SCAN+rVV10 by independent particles, moved to HSE06's gap, without excitons, local fields, phonons or spin–orbit coupling", "program": "dft", "known_error": "In our tests on 54 crystals with direct gaps over 1.2 eV, it missed the refractive index measured below the gap by 3% on average, while Abbe numbers were about a quarter too high, and absorption near the edge was often only half the measured."}, "notes": ["Local fields would lower the index and the absorption most for light polarised perpendicular to its chains.", "The onsets share the error of HSE06's gap. In our tests on 31 oxides and halides of Zn, Cd, Ga, In, Ge, Sn or Sb, HSE06's gap was nearly always narrower than the measured one, by 0.55 eV on average.", "Coordinates of k are in the reciprocal axes of the conventional cell.", "The remaining notes are on the crystal's structure and ground state.", "The gap of a halide in r²SCAN+rVV10 is typically 25 to 35% too narrow, by our tests."], "values": {"refractive_index_at_long_wavelengths": 1.93, "electronic_permittivity": 3.71, "refractive_index_at_589_nm": 1.99, "refractive_index_at_589_nm_by_polarisation": {"along b": 1.89, "perpendicular to the ab plane": 1.97, "along a": 2.11}, "birefringence_at_long_wavelengths": 0.186, "birefringence_at_589_nm": 0.222, "abbe_number": 20, "onset_of_direct_absorption_at_1_per_μm_eV": 3.99, "onset_above_band_gap_eV": 0.05, "onset_of_direct_absorption_at_10_per_μm_eV": 4.34, "direct_absorption_at_589_nm_per_μm": 0, "efficiency_of_an_ideal_solar_cell_0.5_μm_thick_by_direct_absorption_percent": 0.0}, "structure": {"cell": {"a": 9.758, "b": 7.17, "c": 5.089, "beta": 103.28}, "sites": [["Ga", "4i", 0.0701, 0, 0.332], ["Br", "4i", 0.3127, 0, 0.4262], ["Cl", "4g", 0, 0.2276, 0]], "relaxed_in": "r²SCAN+rVV10", "starting_structure": "a calculated one from the Alexandria database"}, "ground_state": {"method": "r²SCAN+rVV10", "program": "dft", "energy_above_hull_meV_per_atom": 13, "magnetic_order": "none"}, "notes_on_the_results": {"notes": ["Every transition is moved up by 0.66 eV, which makes the least direct gap 3.99 eV, as in HSE06. The band gap in HSE06 is 3.95 eV, and without phonons nothing is absorbed between the two.", "The transition across r²SCAN+rVV10's least direct gap, at a point near k = (0.51, 0, −0.31), is allowed: its Kane energy 2|p|²/m is 2.74 eV, as a mean over polarisations.", "Some polarisation reaches 1 per μm at 3.99 eV, and at 4.50 eV all of them do, a spread of 0.51 eV. The first polarisation lies at 38° from c and the last at 48° from c, 86° apart.", "Up to 11 eV, the mean ε₂, smoothed by 0.1 eV, has peaks of 3.6 at 5.3 eV, 4.5 at 6.5 eV, 3.9 at 8.3 eV and 4.1 at 9.3 eV.", "The remaining notes are on the crystal's structure and ground state.", "The crystal's relaxation began in space group P-1 with 6 atoms in the primitive cell, and ended within 0.03 Å of the higher symmetry of space group C2/m."]}, "run_times": {"this_property": ["HSE06 single point with band energies (6 atoms, 36 k-points, bands at 12 k-points): 14 s on 16 vCPUs (Intel Xeon).", "r²SCAN+rVV10 single point with independent-particle optics (6 atoms, 96 k-points, 59 bands, k·p interpolation between the k-points): 36 s on 4 vCPUs (Intel Xeon).", "r²SCAN+rVV10 single point with independent-particle optics (6 atoms, 96 k-points, 1 k-point for the optics, 14 empty bands): 21 s on 4 vCPUs (Intel Xeon).", "Together these used 7.5 vCPU-minutes."]}}